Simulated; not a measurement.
{"material": "amorphous Ta₅₆Nb₃₀Bi₁₄ oxide", "nominal_atomic_percent": {"Bi": 4.17, "Nb": 8.93, "O": 70.24, "Ta": 16.67}, "how_its_cells_were_made": "The learned potential PET-MAD-S 1.6 cooled 6 melts of about 101 atoms (starting temperature 3900 to 4400 K) at 87 to 97 K/ps, with its pressure corrected to DFT's, to 45% of their starting temperature, and then to 300 K in a few ps. VASP, in r²SCAN+rVV10 without spin, then relaxed each glass's atoms and volume at 0 K. Springs kept the hot anions from pairing. So fast a quench leaves more disorder than a real glass has, and the composition may really crystallise or unmix.", "cell": "Number 2 of 6. One cell's values scatter about the glass's.", "atoms_in_the_cell": {"Bi": 4, "Nb": 9, "O": 71, "Ta": 17}, "structure": {"method": "A learned potential's quench, last relaxed in r²SCAN+rVV10 by our DFT code.", "cubic_cell_side_angstrom": 11.257, "positions_angstrom": {"Bi": [[2.07, 10.57, 10.44], [10.54, 3.79, 9.97], [6.39, 0.71, 6.69], [4.96, 4.54, 7.59]], "Nb": [[2.29, 10.71, 2.87], [7.98, 1.14, 11.07], [5.89, 10.03, 10.01], [3.96, 8.26, 7.76], [10.82, 7.02, 8.74], [2.53, 2.4, 0.91], [9.86, 10.24, 5.21], [6.02, 9.91, 2.59], [3.4, 5.4, 4.44]], "O": [[8.29, 10.61, 10.31], [7.8, 5.26, 2.83], [0.19, 10.74, 6.16], [6.31, 1.22, 10.19], [5.13, 2.08, 8.0], [3.5, 6.45, 8.64], [6.76, 5.74, 8.7], [2.67, 1.23, 6.25], [9.5, 5.71, 9.57], [1.77, 5.99, 5.27], [4.98, 3.93, 3.95], [8.87, 2.44, 10.19], [0.92, 5.6, 9.26], [0.49, 10.2, 2.65], [1.91, 1.18, 3.83], [2.08, 4.08, 0.11], [9.27, 0.72, 4.43], [3.08, 5.48, 2.59], [3.93, 9.99, 6.88], [6.43, 10.57, 8.39], [11.1, 2.43, 5.36], [4.46, 6.35, 5.98], [4.79, 7.46, 1.62], [6.98, 0.09, 3.19], [9.74, 2.88, 2.9], [9.87, 6.84, 2.43], [6.51, 3.8, 6.23], [5.7, 6.21, 3.82], [7.45, 6.17, 0.3], [4.22, 11.25, 9.97], [7.16, 8.25, 2.19], [11.09, 11.12, 10.4], [9.98, 4.58, 0.71], [6.61, 8.28, 10.08], [8.81, 4.16, 5.06], [2.34, 0.47, 1.2], [2.61, 6.72, 0.12], [5.04, 1.37, 4.91], [10.16, 3.78, 7.78], [4.29, 10.51, 2.91], [8.61, 9.89, 6.36], [9.12, 8.12, 9.23], [3.33, 7.5, 4.01], [3.57, 3.84, 5.98], [7.47, 6.36, 5.54], [5.75, 8.08, 7.23], [2.62, 9.18, 1.56], [9.08, 0.64, 1.37], [2.17, 3.71, 4.07], [5.55, 4.73, 1.45], [10.81, 7.07, 7.03], [0.03, 4.75, 3.44], [1.1, 7.55, 2.89], [3.74, 2.34, 2.58], [6.11, 10.35, 0.71], [9.2, 9.48, 3.49], [3.8, 3.89, 9.48], [0.29, 8.62, 9.54], [2.25, 9.8, 4.67], [4.58, 2.53, 0.38], [8.34, 1.69, 6.92], [2.51, 1.7, 10.3], [2.12, 8.3, 6.8], [7.06, 2.85, 3.55], [7.06, 2.1, 1.3], [1.81, 10.89, 8.36], [4.2, 8.92, 9.45], [11.04, 8.51, 4.73], [0.85, 2.5, 1.79], [10.16, 8.93, 0.77], [6.06, 9.01, 4.42]], "Ta": [[9.53, 2.95, 6.3], [7.73, 6.75, 9.8], [6.01, 7.46, 5.42], [2.63, 5.4, 10.02], [5.51, 3.07, 2.15], [10.59, 8.58, 2.66], [8.4, 1.47, 2.92], [0.51, 2.92, 3.62], [6.91, 4.59, 4.64], [4.47, 1.89, 9.79], [2.11, 10.74, 6.58], [10.02, 9.65, 10.35], [1.59, 7.86, 4.99], [6.46, 6.57, 1.91], [2.87, 7.35, 1.92], [9.69, 4.96, 2.44], [3.47, 2.25, 4.81]]}}, "density": {"method": "The volume that VASP's r²SCAN+rVV10 gave after the learned potential's quench.", "known_error": "It was 4% from the measured density (root mean square) in 45 oxide glasses and dense films.", "g_per_cm3": 6.85}, "thermal_conductivity": {"method": "Calculated by the harmonic theory of Allen and Feldman, in r²SCAN+rVV10 without spin, by our plane-wave PAW DFT code. That relaxed the cell's atoms again at its volume, to 0.003 eV/Å, and found its force constants by perturbation theory, at 500 eV and Γ. They were interpolated to 4×4×4 wavevectors, with the long-ranged forces of the Born charges. A mode's diffusivity sums its couplings to the others by the heat flux, and we gave that sum's delta function a Gaussian's standard deviation of 1 meV, which is four spacings of the lower half of the modes. The modes have Bose–Einstein statistics, and the structure is frozen at every temperature. Anharmonicity, the long free paths of sound waves, any electrons' heat and a film's interfaces are left out.", "known_error": "It usually reads low, and it failed its check on films. For about 55 bulk oxide glasses at room temperature, it gave a median 0.8 of the measured value, and 0.65 to 1.1 for eight in ten. About a quarter of those were measured as diffusivities, which we multiplied by our own heat capacities. For 19 oxide and nitride films the median was 0.8 too, but that range was 0.5 to 1.6, and it predicted the changes between one laboratory's films no better than assuming none. In–Zn and In–Ga–Zn oxides read 0.45 to 0.75, and no oxide of Hf or Zr could be checked. Other temperatures are nearly unchecked, and the cold values can be much lower still, as Si₃N₄'s was at 100 K.", "cautions": ["Some of these results are doubtful; see the notes after them."], "at_300_k_w_per_m_k": 0.697, "along_x_y_and_z_at_300_k_w_per_m_k": [0.626, 0.802, 0.662], "by_temperature_w_per_m_k": {"100 K": 0.369, "150 K": 0.491, "200 K": 0.581, "250 K": 0.647, "300 K": 0.697, "400 K": 0.762, "500 K": 0.8, "600 K": 0.823}, "notes_on_the_results": {"cautions": ["In this cell, some interpolated modes away from Γ are imaginary, and are left out."]}}, "dielectric_response": {"method": "Perturbation theory in r²SCAN+rVV10 by our DFT code, on a shifted 2×2×2 mesh, with the ions' part from the harmonic modes at Γ. One soft mode can dominate that part in a cell.", "known_error": "These weren't themselves checked against measurements. In 356 oxide cells both constants were a median 2% above those of a method in VASP, whose static constant erred by about 25% against measured oxides. That one was 1.6 to 1.8 times too high for five of nine films with much La or Zr, and only 0.4 to 0.6 of the four highest measured constants, those of Nb₂O₅, SrTa₂O₆, LaLuO₃ and a bismuth borate.", "electronic_dielectric_constant": 4.58, "static_dielectric_constant": 23.4, "mean_born_charges_e": {"Bi": 4.98, "Nb": 6.04, "O": -2.5, "Ta": 6.09}}, "run_times": ["r²SCAN+rVV10 relaxation, perturbation theory with a field and Allen–Feldman sums in our DFT code (101 atoms): 690 s on 16 vCPUs (AMD EPYC)."]}